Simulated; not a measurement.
{"formula": "C10H12N2O5", "space_group": "P2_1", "property": "refractive index and optical absorption", "method": {"name": "r²SCAN+rVV10 by independent particles, moved to HSE06's gap, without excitons, local fields, phonons or spin–orbit coupling", "program": "dft", "known_error": "In our tests on three crystals of molecules or rare-gas atoms the refractive index was 6 to 9% too high, partly because their relaxed cells are denser than the measured ones."}, "notes": ["Local fields, which are strong in a molecule or a molecular ion, would lower the index most along its bonds, and can halve the birefringence, though they hardly changed a carbonate's.", "The onsets rest on HSE06's gap, which is too narrow in such crystals, and leave out excitons, which lower a real edge and so take back much of that error, or reverse it. In our two tests, that gap lay 0.3 and 0.4 eV above the measured edge of absorption.", "Coordinates of k are in the reciprocal axes of the conventional cell.", "The remaining notes are on the crystal's structure and ground state.", "In a crystal of molecules, the gap in r²SCAN+rVV10 was typically 35 to 45% narrower than by G₀W₀ in our tests."], "structure": {"cell": {"a": 7.755, "b": 5.037, "c": 12.284, "beta": 103.57}, "sites": [["C", "2a", 0.0075, 0.0109, 0.2961], ["C", "2a", 0.0071, 0.32, 0.87], ["C", "2a", 0.1676, 0.7151, 0.2039], ["C", "2a", 0.1654, 0.1443, 0.8685], ["C", "2a", 0.1857, 0.8713, 0.3132], ["C", "2a", 0.1836, 0.3714, 0.5796], ["C", "2a", 0.2064, 0.1401, 0.7545], ["C", "2a", 0.3255, 0.9662, 0.7301], ["C", "2a", 0.3323, 0.2485, 0.9511], ["C", "2a", 0.3926, 1, 0.6318], ["H", "2a", -0.0072, 0.6912, 0.6552], ["H", "2a", -0.0027, 0.3586, 0.9558], ["H", "2a", 0.1609, 0.5008, 0.2162], ["H", "2a", 0.14, 0.941, 0.8914], ["H", "2a", 0.217, 0.7481, 0.3879], ["H", "2a", 0.2887, 1.0218, 0.318], ["H", "2a", 0.3142, 0.0904, 0.0954], ["H", "2a", 0.3358, 0.6014, 0.1202], ["H", "2a", 0.3734, 0.2596, 0.4984], ["H", "2a", 0.3616, 0.4476, 0.9248], ["H", "2a", 0.384, 0.8133, 0.789], ["H", "2a", 0.4437, 0.1196, 0.9471], ["O", "2a", 0.0376, 0.5694, 0.8198], ["O", "2a", 0.1148, 0.5391, 0.5117], ["O", "2a", 0.3145, 0.7684, 0.1552], ["O", "2a", 0.3115, 0.2688, 0.0623], ["O", "2a", 0.4885, 0.3633, 0.3914], ["N", "2a", 0.1339, 0.3362, 0.6803], ["N", "2a", 0.3183, 0.2094, 0.564]], "relaxed_in": "r²SCAN+rVV10", "starting_structure": "a measured one from the Crystallography Open Database"}, "values": {"refractive_index_at_long_wavelengths": 1.71, "electronic_permittivity": 2.94, "refractive_index_at_589_nm": 1.75, "refractive_index_at_589_nm_by_polarisation": {"at 51° from a": 1.67, "along b": 1.74, "at 37° from c": 1.82}, "birefringence_at_long_wavelengths": 0.126, "birefringence_at_589_nm": 0.142, "abbe_number": 31, "onset_of_direct_absorption_at_1_per_μm_eV": 4.7, "onset_above_band_gap_eV": 0.05, "onset_of_direct_absorption_at_10_per_μm_eV": 4.7, "direct_absorption_at_589_nm_per_μm": 0, "efficiency_of_an_ideal_solar_cell_0.5_μm_thick_by_direct_absorption_percent": 0.0}, "ground_state": {"method": "r²SCAN+rVV10", "program": "dft", "energy_above_hull_meV_per_atom": 202, "magnetic_order": "none"}, "notes_on_the_results": {"notes": ["Every transition is moved up by 0.90 eV, which makes the least direct gap 4.70 eV, as in HSE06. The band gap in HSE06 is 4.65 eV, and without phonons nothing is absorbed between the two.", "The transition across r²SCAN+rVV10's least direct gap, at a point near k = (0, 0.46, 0.46), is allowed: its Kane energy 2|p|²/m is 1.38 eV, as a mean over polarisations. Several states lie at each end, and the Kane energy is summed over those at one end.", "Some polarisation reaches 1 per μm at 4.70 eV, and at 5.75 eV all of them do, a spread of 1.04 eV. The first polarisation lies at 15° from a and the last at 33° from a, 48° apart. In between, the strongest absorption falls back to 0.27 per μm, at 5.20 eV.", "Up to 12 eV, the mean ε₂, smoothed by 0.1 eV, has peaks of 3.6 at 4.8 eV, 2.3 at 6.2 eV and 3.0 at 7.3 eV."]}, "run_times": {"this_property": ["HSE06 single point with band energies (58 atoms, 12 k-points, bands at 7 k-points): 31 s on 16 vCPUs (AMD EPYC).", "r²SCAN+rVV10 single point with independent-particle optics (58 atoms, 36 k-points, 18-point k-mesh for the optics, 217 bands, k·p interpolation between the k-points): 29 s on 16 vCPUs (AMD EPYC).", "r²SCAN+rVV10 single point with independent-particle optics (58 atoms, 36 k-points, 1 k-point for the optics, 82 empty bands): 34 s on 16 vCPUs (AMD EPYC).", "Together these used 25 vCPU-minutes."]}}